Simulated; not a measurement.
{"formula": "BaCu2SnSe3S", "space_group": "P1", "property": "Mössbauer parameters", "of": {"nucleus": "119Sn"}, "method": {"name": "r²SCAN+rVV10", "program": "our DFT code", "known_error": "In our tests its isomer shifts missed 27 measured ones by 0.12 mm/s on average, and its splittings were typically a quarter off, and too large for tin(II)."}, "notes": ["The parameters are for atoms at rest. Velocities are for the γ ray of 23.87 keV. The splitting has the sign of eQVzz, for the excited level's tabulated quadrupole moment Q of −132 mb (Stone, IAEA, INDC(NDS)-0833, 2021).", "The isomer shift is against CaSnO₃ or SnO₂, from the density at the nucleus by a straight line that is fitted to the measured shifts of 27 sites. How well it ranks similar crystals hasn't been tested.", "Spin–orbit coupling is left out, which can move the gradients at and beside Sn. In our tests it moved some heavy elements' by next to nothing, and Bi's in Bi₂Se₃ by over half.", "The remaining notes are on the crystal's structure and ground state.", "r²SCAN+rVV10 puts Cu's and Ag's filled d levels too high, so such a compound's gap is typically 0.6 to 1.1 eV too narrow, and can close."], "caution": "The crystal's structure or ground state is in some doubt; see the notes after the results.", "structure": {"cell": {"a": 6.521, "b": 6.429, "c": 6.501, "alpha": 60.07, "beta": 60.65, "gamma": 78.35}, "sites": [["Ba", "1a", 0, 0, 0], ["Cu", "1a", 0.3842, 0.7871, 0.3246], ["Cu", "1a", 0.6174, 0.2176, 0.5267], ["Sn", "1a", 0.4935, 0.4871, 1.0019], ["Se", "1a", 0.1437, 0.4969, 0.4133], ["Se", "1a", 0.4964, 0.8526, 0.582], ["Se", "1a", 0.8414, 0.4907, 0.0769], ["S", "1a", 0.4998, 0.1378, 0.9413]], "relaxed_in": "r²SCAN+rVV10", "starting_structure": "a calculated one from the Open Quantum Materials Database"}, "values": {"sites": {"Sn": {"isomer_shift_mm_per_s": 1.7, "quadrupole_splitting_mm_per_s": -0.28, "Vzz_1e21_V_per_m2": 3.31, "asymmetry": 0.33, "Vzz_axis": "at 39° to its shortest bond (to S)"}}}, "ground_state": {"method": "r²SCAN+rVV10", "program": "our DFT code", "energy_above_hull_meV_per_atom": 35, "magnetic_order": "none"}, "repeats": [{"of": "a Mössbauer calculation", "report": ["Mössbauer parameters of ¹¹⁹Sn, by VASP in r²SCAN+rVV10, for the crystal at rest and without moments. Every atom is held where it was in our DFT code's calculation of the quadrupole splitting.", "Sn: quadrupole splitting −0.27 mm/s, from Vzz = +3.15 at 37° to its shortest bond (to S) and η = 0.40.", "Vzz is in 10²¹ V/m², and the splitting is for Q = −132 mb.", "Spin–orbit coupling is left out, which can move the gradients at and beside Sn.", "By ABINIT in r²SCAN, with every atom held where it was in our DFT code's calculation, the isomer shift of ¹¹⁹Sn is +1.72 mm/s at Sn. ABINIT freezes the core electrons, so it has a straight-line calibration of its own, which misses 27 measured sites by 0.12 mm/s on average.", "ABINIT's shift is for our DFT code's structure, and comes from a line of its own, fitted to nearly the same measured crystals. It leaves out the dispersion correction. The number of sites follows from the structure, which the repeat holds, so it isn't checked."]}], "notes_on_the_results": {"notes": ["By Löwdin's projections, Sn's valence shell holds 1.28 s and 2.05 p electrons, of which the p orbital along the axis of Vzz holds 0.67 electrons, and the two across it 0.69 each on average. These counts move charge from anions to cations, so they compare only between sites with like neighbours, and to about 0.03 electron. In our tests an imbalance of under 0.2 electron followed the gradient poorly. In a few test crystals an s electron was worth about +3.6 mm/s of shift, and a p electron −0.4.", "The remaining notes are on the crystal's structure and ground state.", "The crystal's relaxation moved far from the starting structure."]}, "run_times": {"this_property": ["Our DFT code, r²SCAN+rVV10 single point with electric field gradients (8 atoms, 6×6×6 k-mesh): 23 s on 16 vCPUs (AMD EPYC).", "Our DFT code, r²SCAN+rVV10 single point (8 atoms, 6×6×6 k-mesh): 29 s on 16 vCPUs (AMD EPYC).", "Together these used 14 vCPU-minutes."]}}